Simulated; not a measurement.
{"formula": "Zn2GeAs4", "space_group": "Pnma", "property": "relaxed structure and formation energy", "method": {"name": "r²SCAN", "program": "dft", "known_error": "On compounds other than oxides and halides in our tests, it missed measured formation enthalpies by 0.06 eV per atom and volumes by 1.6% on average. Its competing phases and elements may have used any of our builds. Put on one zero, their energies agreed within 0.13 meV per atom in nine of ten, but about one magnetic run in fifty ended in another state."}, "notes": ["A learned potential took the relaxation's first steps, and DFT finished it. No distortion of lower symmetry was looked for, except any that an order of spins or orbitals brings, so the crystal may be unstable against one.", "The hull is built from a list of measured and predicted phases of these elements, in the same method. Most of those were relaxed by a learned potential and then loosely by DFT, which in a few left the potential's cell as it was.", "A label such as As1 counts that element's sites, in the structure's order.", "The formation energy is relative to hcp Zn, diamond Ge and black As (not its usual form).", "Our list of phases has no other structure of this formula, so none was compared."], "caution": "Some of these results are doubtful; see the notes after them.", "structure": {"cell": {"a": 6.918, "b": 7.42, "c": 11.838}, "sites": [["Zn", "8d", 0.0913, 0.012, 0.1257], ["Ge", "4c", 0.4172, 0.25, 0.9149], ["As", "4c", 0.0761, 0.25, 0.9711], ["As", "4c", 0.1104, 0.25, 0.4124], ["As", "8d", 0.0613, 0.5079, 0.6844]], "relaxed_in": "r²SCAN", "before_relaxation": {"source": "a guess, made by putting other elements into another crystal's structure, and relaxing or resizing it with learned potentials", "space_group": "Pnma", "cell": {"a": 6.908, "b": 7.45, "c": 11.793}, "sites": [["Zn", "8d", 0.0914, 0.007, 0.1251], ["Ge", "4c", 0.4178, 0.25, 0.9165], ["As", "4c", 0.0766, 0.25, 0.9748], ["As", "4c", 0.1109, 0.25, 0.4107], ["As", "8d", 0.0608, 0.5053, 0.6844]]}}, "values": {"formation_energy_eV_per_atom": -0.167, "energy_above_hull_meV_per_atom": 59, "cohesive_energy_eV_per_atom": 2.78, "band_gap_eV": 0.64, "gap_is_direct": false, "least_direct_gap_eV": 0.94, "density_g_per_cm3": 5.5, "volume_Å3_per_atom": 21.7, "magnetic_order": "none", "dimensions_of_bonding": 3, "is_polar": false, "nearest_neighbours_Å": {"As–As": 2.44, "Ge–As": 2.44, "Zn–As": 2.48}, "neighbours": {"Zn": "4 As at 2.48 to 2.55 Å [ZnAs₄, with angles of 99 to 130°]", "Ge": "4 As (1 at 2.44, 1 at 2.45 and 2 at 2.46 Å) [GeAs₄, with angles of 100, 102, 107 and 121°]", "As1": "1 Ge at 2.45 Å and 4 Zn (2 at 2.54 and 2 at 2.55 Å)", "As2": "2 As at 2.44 Å and 1 Ge at 2.44 Å", "As3": "1 As at 2.44 Å, 1 Ge at 2.46 Å and 2 Zn at 2.48 and 2.50 Å"}, "shortest_distances_of_other_pairs_Å": {"Zn–Zn": 3.24, "Zn–Ge": 3.8}, "lowest_mixture_of_other_formulas": [{"formula": "ZnGeAs2", "space_group": "I-42d", "share_of_atoms": 0.571, "formation_energy_eV_per_atom": -0.229, "structure_is_from": "the Materials Project"}, {"formula": "ZnAs2", "space_group": "P2_1/c", "share_of_atoms": 0.429, "formation_energy_eV_per_atom": -0.223, "structure_is_from": "the Materials Project"}], "energy_above_that_mixture_meV_per_atom": 59}, "notes_on_the_results": {"notes": ["With a gap as narrow as this crystal's, r²SCAN can put the wrong valley lowest, as it does in Ge.", "Through its 4 As, Zn shares an edge with 1 Zn, and corners with 6 Zn (Zn–As–Zn 88 to 151°) and 4 Ge. Through its 4 As, Ge shares corners with 8 Zn.", "The relaxed crystal is itself among the listed phases, one built by analogy with a form of Cd₂GeAs₄.", "No moments survive from a start with parallel spins.", "The band gap is indirect, from Γ to a point near k = (0.43, 0, 0). The least direct gap lies at a point near k = (0, 0.2, 0). Here k is in the reciprocal axes of the conventional cell.", "At its size, the gap in r²SCAN is typically 20 to 40% too narrow, by our tests, and can be under half the real one."]}, "run_times": {"relaxation_and_ground_state": ["The learned potential PET-MAD, first guess at the structure, which DFT may not use (28 atoms): 10 s on 4 vCPUs (Intel Xeon).", "r²SCAN single point (28 atoms, 18 k-points, spin-polarised): 47 s on 4 vCPUs (AMD EPYC).", "r²SCAN single point, 2 runs (28 atoms): 21 s (64 k-points) and 21 s (72 k-points) on 16 vCPUs (AMD EPYC).", "r²SCAN relaxation (28 atoms, 36 k-points, 7 steps): 27 s on 16 vCPUs (AMD EPYC).", "r²SCAN single point with band energies, 3 runs (28 atoms, 36 k-points): from 18 s (bands at 24 k-points) to 24 s (bands at 49 k-points) on 16 vCPUs (AMD EPYC), summing to 62 s.", "Together these used 39 vCPU-minutes."]}}